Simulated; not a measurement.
{"subject": "Si₃Ge with As on 3.12% of the Ge sites (3.8×10²⁰ cm⁻³)", "series": ["Dopants on 3.12% of the Ge sites of Si₃Ge (3.8×10²⁰ cm⁻³)", "As on Ge in Si₃Ge"], "host": {"name": "Si₃Ge", "space_group": "P-4m2", "conventional_vectors_ang": {"a": [0.0, -3.886, 0.0], "b": [3.886, 0.0, 0.0], "c": [0.0, 0.0, 5.493]}, "about": "Its lattice was relaxed beforehand in our DFT code, with r²SCAN. It's an ordered model of an alloy whose real crystals are usually disordered.", "conduction_edge_at": "M", "valence_edge_at": "Γ"}, "cell": {"about": "One neutral dopant in a periodic cell with the undoped lattice, so the dopants form an ordered array, all of them substitutional, with no pairs, clusters or compensating defects. It doesn't show whether so much can be dissolved, or how much of it would be active in a real sample. In particular, one neutral dopant can't form a negative DX centre by taking another's electron.", "formula": "Ge31Si96As", "nearest_dopants_apart_ang": 15.5, "vectors_ang": [[7.771, 7.771, 10.985], [7.771, -7.771, -10.985], [-7.771, 7.771, -10.985]]}, "structure": {"method": "r²SCAN in VASP 6.6.1 (our patched build), on a k-mesh of 3×3×3, through Γ, with our own optimiser. PBEsol first relaxed 6 starts with no symmetry in a cell of 64 atoms: the dopant on its site, with its neighbours moved out or in, with a bond broken in either of two ways, and shaken. r²SCAN then relaxed the lowest few there, each with the symmetry that it nearly had, and the best once more with no symmetry and a bond stretched. The lowest, and up to three others that might be lower at this concentration, were then relaxed in this cell. A form with less symmetry is taken only if it's lower by about 0.03 eV. In r²SCAN, a dopant whose valence differs from the replaced atom's began with a moment, and unless one is given lost it, or was lower without it. A hybrid's own relaxation, which wasn't run, might trap a carrier that this leaves free.", "site": "Ge site, beside 4 Si", "point_group": "-42m", "keeps_the_site's_symmetry": true, "dopant's_move_ang": 0.0, "bonds_ang": ["Si 2.434", "Si 2.434", "Si 2.434", "Si 2.434"], "the_replaced_atom's_bonds_ang": ["Si 2.396", "Si 2.396", "Si 2.396", "Si 2.396"], "atoms_near_the_dopant_ang": ["As 0.000 0.000 0.000", "Si 0.000 1.972 1.427", "Si 1.972 0.000 -1.427", "Si -1.972 0.000 -1.427", "Si 0.000 -1.972 1.427", "Ge 0.000 3.890 -0.015", "Ge 3.890 0.000 0.015", "Ge 0.000 -3.890 -0.015", "Ge -3.890 0.000 0.015", "Si 1.957 1.934 2.751", "Si 1.934 1.957 -2.751", "Si -1.934 -1.957 -2.750", "Si -1.957 -1.934 2.751", "Si -1.934 1.957 -2.751", "Si 1.957 -1.935 2.750", "Si 1.934 -1.957 -2.750", "Si -1.957 1.934 2.751"]}, "lattice_strain": {"method": "r²SCAN in VASP 6.6.1 (our patched build): the doped cell's stress, less the undoped cell's and corrected for the plane waves' cutoff and the forces left on its atoms, over the host's stiffness. This is the strain that would free the cell, to first order, averaged over the dopant's orientations. It includes the free carriers' own effect. The bands below are at the undoped lattice, and the gap's further change is the undoped host's under this strain, in r²SCAN.", "known_error": "Against measured lattices, for 17 dopants in Si, Ge, diamond, GaAs, GaSb and two oxides, the median error in the strain over the dopants' density was 0.25 Å³, or 9%, with every sign right, which passed our check. In those oxides, Nb's in SrTiO₃ was 1% too large, and Sn's in In₂O₃ 37% too small. It has no layered host. ", "mean_linear_strain_percent": -0.03, "by_axis_percent": {"across c": -0.073, "along c": 0.057}, "linear_strain_over_the_dopants'_density_ang3": -0.8, "gap's_further_change_eV": -0.009}, "bands": {"method": "Each method is a self-consistent run in VASP 6.6.1 (our patched build) on the structure above, with a Gaussian smearing of 0.08 eV and no spin–orbit coupling. Our own script unfolds its orbitals by projecting them on the host's Bloch states. A doped cell's band edge is where most of the weight of the host's edge state has gone, so the dopant's own states may lie in the gap beyond it. Where the dopant splits degenerate states, an edge or valley is the mean of those that fold onto one k-point of the cell. Changes are from the same cell with no dopant, and an edge's own shift is against the mean potential at the cores of the host's atoms beyond the dopant's neighbours. A share on an atom is that of the weight within all the atoms' spheres. Carriers count as free where over half of their orbital (or 35%, if that gives a whole number of them) lies on the host's few states nearest the edge, or nearly all on its nearest dozen, and the edge itself holds some. Two filled orbitals that share one such state evenly count as one. The plane waves reach 330 eV, with the PAW files As_GW, Ge_GW and Si_GW. The undoped host's Fermi surface for that many carriers comes from fine k-meshes of its primitive cell, in the same method, at 0 K, and gives the rigid bands' values. The unfolded band's shift and slope at 2 pairs of k-points then give the values with the dopant, and those with the same carriers in a uniform background in its place. Those points lie away from the array's Bragg planes, on HSE06's surface for the nearest of 0.5, 1, 2 or 3 carriers in the cell. An ordered array also slows an orbital just by mixing in the host's states that it folds nearby, as a random alloy wouldn't. So the slope is divided by that which the same mixture of up to 14 of the nearest would have in the rigid bands. The Fermi level and the edges keep the array's repulsion between those states, except among nearly level ones, whose mean is taken. The optical mass is ne²/ε₀ωp², with ωp unscreened, so a measured plasma edge lies lower by about √ε∞. It has no enhancement by phonons. None of these functionals has the carriers' dynamical screening, which narrows a real doped crystal's gap, and only the hybrid has part of their exchange. The array folds host states near the conduction edge onto each other, and the dopant's self-consistent potential mixes them. The scattering potential is the root-mean-square matrix element between those that first become nearly level, about 0.21 eV from the edge and 0.57 Å⁻¹ apart, times the cell's volume. Where a second band is nearly level at the same wavevector, the mean includes the element with it too, which may be zero by symmetry. In the Born approximation the rate of scattering between them goes as its square. It isn't a mobility, and says nothing of scattering between other states. It's left out where the dopant mixes them strongly with further levels.", "known_error": "The masses missed our check against measured plasma energies: for 10 pairs of host and dopant, HSE06's median error was 32%, and the meta-GGAs' 19 to 34%. In HSE06, Mo in In₂O₃ got no mass, and counts as a miss. P in Ge was within 1%, Sn in In₂O₃ about 10% too light, C in GaAs 45% too heavy, and Nb in SrTiO₃ 65% too light. Two labs' masses for Al in ZnO themselves differ by a factor of 1.8. The rise of the absorption edge, or of the Fermi level over the valence edge, missed our check: for 10 donors in oxides and GaN, HSE06's was always above the measured one, by a median of 0.24 eV, or 82%, and the meta-GGAs' by 0.23 to 0.29 eV. It had the right order in 39 of the 41 pairs of one lab's samples that differ by over 0.05 eV. The gap's narrowing by carriers missed our check: for Si in β-Ga₂O₃ and Zn in GaAs, HSE06 gave only about 12% of that inferred from measurements, and the meta-GGAs about 5%. In our tests on F in ZnO and Al in Si, a cutoff of 620 eV with finer grids moved the meta-GGAs' change of gap, Fermi level and mass by at most 1%. For Al in 54 atoms of Si, a finer k-mesh moved HSE06's by 3%, 1% and under 1%. The array's shape matters. For 147 dopants in two shapes of cell, scaled to one concentration, r²SCAN's change of gap differed by a median of 0.012 eV (28% of it), and for one in ten by over 0.04 eV, or more than its own size. Between two shapes of cell, for 120 donors and acceptors in r²SCAN, the dopant's effect on the Fermi level differed by a median of 0.006 eV (2% of its depth), and for one in ten by over 0.04 eV (9%). Its effect on the mass differed by under 4% of the mass for nine in ten. ", "HSE06, a screened hybrid": {"k_mesh": "2×2×2, shifted off Γ", "spin": "It was run without spin.", "outcome": "Each dopant gives 1 free electron to the host's conduction band, or 3.8×10²⁰ cm⁻³.", "undoped_gap_eV": 0.905, "gap_change_eV": -0.085, "conduction_edge": {"shift_eV": -0.11, "weight_kept_percent": 90, "on_the_dopant_percent": 6.0}, "valence_edge": {"shift_eV": -0.025, "weight_kept_percent": 99, "on_the_dopant_percent": 0.6}, "next_valleys": [{"band": "conduction", "at": "0.33 of the way from Γ to Z", "from_the_edge_when_undoped_eV": 0.18, "change_eV": 0.056}], "free_electrons": {"with_the_dopant": {"fermi_level_above_the_conduction_edge_eV": 0.314, "fermi_level_above_the_valence_edge_eV": 1.135, "optical_mass_in_electron_masses": 0.41, "unscreened_plasma_energy_eV": 1.13}, "undoped_in_a_uniform_background": {"gap_change_eV": -0.017, "fermi_level_above_the_conduction_edge_eV": 0.301, "optical_mass_in_electron_masses": 0.417, "unscreened_plasma_energy_eV": 1.12}, "undoped_with_rigid_bands": {"fermi_level_above_the_conduction_edge_eV": 0.297, "optical_mass_in_electron_masses": 0.42, "optical_mass_by_axis": {"across c": 0.468, "along c": 0.349}, "unscreened_plasma_energy_eV": 1.11, "states_at_the_fermi_level_per_eV_cm3": 3e+21}}, "band_at_the_fermi_surface": {"slope_over_the_undoped_band's": 1.02, "at_each_pair_of_k_points": [1.04, 1.01], "with_only_the_seven_nearest_put_down_to_the_array": 1.03, "with_the_array's_own_slowing": 0.96, "weight_kept_percent": 90, "on_the_dopant_percent": 5.2, "mostly_in_its_shell": "s", "on_the_replaced_atom_when_undoped_percent": 1.3}, "scattering_potential_for_electrons_eV_ang3": 33.0}, "r²SCAN, a meta-GGA": {"k_mesh": "4×4×4, shifted off Γ", "spin": "It was run without spin.", "outcome": "Each dopant gives 1 free electron to the host's conduction band, or 3.8×10²⁰ cm⁻³.", "undoped_gap_eV": 0.553, "gap_change_eV": -0.061, "conduction_edge": {"shift_eV": -0.088, "weight_kept_percent": 91, "on_the_dopant_percent": 5.7}, "valence_edge": {"shift_eV": -0.026, "weight_kept_percent": 99, "on_the_dopant_percent": 0.6}, "next_valleys": [{"band": "conduction", "at": "0.33 of the way from Γ to Z", "from_the_edge_when_undoped_eV": 0.189, "change_eV": 0.048}], "free_electrons": {"with_the_dopant": {"fermi_level_above_the_conduction_edge_eV": 0.308, "fermi_level_above_the_valence_edge_eV": 0.8, "optical_mass_in_electron_masses": 0.426, "unscreened_plasma_energy_eV": 1.11}, "undoped_in_a_uniform_background": {"gap_change_eV": 0.0, "fermi_level_above_the_conduction_edge_eV": 0.298, "optical_mass_in_electron_masses": 0.431, "unscreened_plasma_energy_eV": 1.1}, "undoped_with_rigid_bands": {"fermi_level_above_the_conduction_edge_eV": 0.299, "optical_mass_in_electron_masses": 0.43, "optical_mass_by_axis": {"across c": 0.476, "along c": 0.361}, "unscreened_plasma_energy_eV": 1.1, "states_at_the_fermi_level_per_eV_cm3": 3.1e+21}, "rigid_bands'_change_with_spin_orbit_coupling": {"fermi_level's_depth_eV": -0.001, "optical_mass_percent": 0}}, "band_at_the_fermi_surface": {"slope_over_the_undoped_band's": 1.01, "at_each_pair_of_k_points": [1.02, 1.0], "with_only_the_seven_nearest_put_down_to_the_array": 1.01, "with_the_array's_own_slowing": 0.95, "weight_kept_percent": 90, "on_the_dopant_percent": 5.0, "mostly_in_its_shell": "s", "on_the_replaced_atom_when_undoped_percent": 1.3}, "scattering_potential_for_electrons_eV_ang3": 29.0}, "TASK, a meta-GGA made for band gaps": {"k_mesh": "4×4×4, shifted off Γ", "spin": "It was run without spin.", "outcome": "Each dopant gives 1 free electron to the host's conduction band, or 3.8×10²⁰ cm⁻³.", "undoped_gap_eV": 0.757, "gap_change_eV": -0.077, "conduction_edge": {"shift_eV": -0.106, "weight_kept_percent": 92, "on_the_dopant_percent": 5.1}, "valence_edge": {"shift_eV": -0.029, "weight_kept_percent": 99, "on_the_dopant_percent": 0.6}, "next_valleys": [{"band": "conduction", "at": "0.33 of the way from Γ to Z", "from_the_edge_when_undoped_eV": 0.254, "change_eV": 0.058}], "free_electrons": {"with_the_dopant": {"fermi_level_above_the_conduction_edge_eV": 0.355, "fermi_level_above_the_valence_edge_eV": 1.035, "optical_mass_in_electron_masses": 0.425, "unscreened_plasma_energy_eV": 1.11}, "undoped_in_a_uniform_background": {"gap_change_eV": -0.014, "fermi_level_above_the_conduction_edge_eV": 0.35, "optical_mass_in_electron_masses": 0.43, "unscreened_plasma_energy_eV": 1.1}, "undoped_with_rigid_bands": {"fermi_level_above_the_conduction_edge_eV": 0.347, "optical_mass_in_electron_masses": 0.431, "optical_mass_by_axis": {"across c": 0.493, "along c": 0.344}, "unscreened_plasma_energy_eV": 1.1, "states_at_the_fermi_level_per_eV_cm3": 2.8e+21}}, "band_at_the_fermi_surface": {"slope_over_the_undoped_band's": 1.01, "at_each_pair_of_k_points": [1.02, 1.01], "with_only_the_seven_nearest_put_down_to_the_array": 1.02, "with_the_array's_own_slowing": 0.96, "weight_kept_percent": 90, "on_the_dopant_percent": 5.0, "mostly_in_its_shell": "s", "on_the_replaced_atom_when_undoped_percent": 1.3}, "scattering_potential_for_electrons_eV_ang3": 41.0}, "LAK, a meta-GGA made for gaps and bonding": {"k_mesh": "4×4×4, shifted off Γ", "spin": "It was run without spin.", "outcome": "Each dopant gives 1 free electron to the host's conduction band, or 3.8×10²⁰ cm⁻³.", "undoped_gap_eV": 0.928, "gap_change_eV": -0.07, "conduction_edge": {"shift_eV": -0.096, "weight_kept_percent": 88, "on_the_dopant_percent": 6.6}, "valence_edge": {"shift_eV": -0.026, "weight_kept_percent": 99, "on_the_dopant_percent": 0.5}, "next_valleys": [{"band": "conduction", "at": "0.33 of the way from Γ to Z", "from_the_edge_when_undoped_eV": 0.156, "change_eV": 0.055}], "free_electrons": {"with_the_dopant": {"fermi_level_above_the_conduction_edge_eV": 0.277, "fermi_level_above_the_valence_edge_eV": 1.135, "optical_mass_in_electron_masses": 0.436, "unscreened_plasma_energy_eV": 1.09}, "undoped_in_a_uniform_background": {"gap_change_eV": 0.003, "fermi_level_above_the_conduction_edge_eV": 0.266, "optical_mass_in_electron_masses": 0.438, "unscreened_plasma_energy_eV": 1.09}, "undoped_with_rigid_bands": {"fermi_level_above_the_conduction_edge_eV": 0.268, "optical_mass_in_electron_masses": 0.438, "optical_mass_by_axis": {"across c": 0.484, "along c": 0.367}, "unscreened_plasma_energy_eV": 1.09, "states_at_the_fermi_level_per_eV_cm3": 3.2e+21}}, "band_at_the_fermi_surface": {"slope_over_the_undoped_band's": 1.0, "at_each_pair_of_k_points": [1.01, 1.0], "with_only_the_seven_nearest_put_down_to_the_array": 1.0, "with_the_array's_own_slowing": 0.93, "weight_kept_percent": 87, "on_the_dopant_percent": 5.9, "mostly_in_its_shell": "s", "on_the_replaced_atom_when_undoped_percent": 1.3}, "scattering_potential_for_electrons_eV_ang3": 31.0}, "agreement": "The methods agree on the number of free carriers. At the undoped lattice the gap narrows in HSE06, r²SCAN, TASK and LAK. Against the rigid bands', the optical mass changes by no more than 8% in HSE06, r²SCAN, TASK and LAK."}, "run_times": ["PBEsol relaxation of a doped cell in VASP, 6 runs (64 atoms): 166 to 451 s each on 8 vCPUs (AMD EPYC, Intel Xeon).", "r²SCAN relaxation of a doped cell in VASP (64 atoms): 679 s on 16 vCPUs (AMD EPYC).", "r²SCAN relaxation of a doped cell in VASP, 2 runs (64 to 128 atoms): 820 to 1,060 s each on 32 vCPUs (AMD EPYC).", "r²SCAN bands of the doped cell in VASP (128 atoms): 1,636 s on 32 vCPUs (AMD EPYC).", "r²SCAN stress of the doped cell in VASP (128 atoms): 2,071 s on 32 vCPUs (AMD EPYC).", "r²SCAN stress of the undoped cell in VASP (128 atoms): 2,917 s on 32 vCPUs (AMD EPYC).", "r²SCAN bands of the undoped cell in VASP (128 atoms): 1,447 s on 32 vCPUs (AMD EPYC).", "r²SCAN bands of the undoped cell with carriers in a uniform background in VASP (128 atoms): 1,881 s on 32 vCPUs (AMD EPYC).", "TASK bands of the doped cell in VASP (128 atoms): 1,972 s on 32 vCPUs (AMD EPYC).", "TASK bands of the undoped cell in VASP (128 atoms): 2,123 s on 32 vCPUs (AMD EPYC).", "TASK bands of the undoped cell with carriers in a uniform background in VASP (128 atoms): 1,611 s on 32 vCPUs (AMD EPYC).", "LAK bands of the doped cell in VASP (128 atoms): 1,815 s on 32 vCPUs (AMD EPYC).", "LAK bands of the undoped cell in VASP (128 atoms): 1,514 s on 32 vCPUs (AMD EPYC).", "LAK bands of the undoped cell with carriers in a uniform background in VASP (128 atoms): 1,284 s on 32 vCPUs (AMD EPYC).", "HSE06 bands of the doped cell in VASP (128 atoms): 9,720 s on 32 vCPUs (Intel Xeon).", "HSE06 bands of the undoped cell in VASP (128 atoms): 10,335 s on 32 vCPUs (AMD EPYC).", "HSE06 bands of the undoped cell with carriers in a uniform background in VASP (128 atoms): 11,330 s on 32 vCPUs (AMD EPYC)."]}